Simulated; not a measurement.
{"formula": "ZrN", "space_group": "Fm-3m", "property": "dilute substitutional solute", "of": {"solute": "Ru"}, "method": {"name": "r²SCAN supercell, relaxed in a fixed cell and corrected for its strain", "program": "dft", "known_error": "In pure non-magnetic metals, plain r²SCAN missed 22 measured heats of solution by 0.13 eV on average and up to 0.5, 32 changes of volume by 0.6 Å³ and up to 3.8, with transition metals' the worst, and 18 bindings with a vacancy by 0.07 eV and up to 0.2, and all three heats at saturation were 0.3 to 0.7 eV too high; no compound was checked."}, "notes": ["One atom of Ru took the place of one of Zr or N in a supercell of 54 atoms that repeats every 9.7 Å, and the atoms were relaxed in the fixed cell. Each of two unlike sites was calculated.", "The remaining notes are on the crystal's structure and ground state.", "A real form can lie above another if it is made at high pressure or temperature. DFT can also misrank two forms, as r²SCAN puts rutile above anatase, and hcp Co above bcc."], "values": {"replaces": "Zr", "heat_of_solution_from_its_element_eV": 2.31, "chemical_potential_of_the_replaced_atom_for_that_heat_from_its_element_eV": -2.72, "heat_of_solution_at_saturation_eV": 2.43, "change_of_volume_Å3_per_solute_atom": -3.7, "strongest_binding_with_a_neighbouring_vacancy_that_is_not_rare_at_that_chemical_potential_eV": -0.05, "that_vacancy_is_of": "Zr"}, "structure": {"cell": {"a": 4.586}, "sites": [["Zr", "4a", 0, 0, 0], ["N", "4b", 0.5, 0.5, 0.5]], "relaxed_in": "r²SCAN", "starting_structure": "a measured one from the Crystallography Open Database"}, "ground_state": {"method": "r²SCAN", "program": "dft", "energy_above_hull_meV_per_atom": 16, "magnetic_order": "none"}, "notes_on_the_results": {"notes": ["Its heat of solution on Zr is 2.31 eV, counted from hcp Ru (space group P6_3/mmc). That is for the growth of the host that favours the solute most, with a chemical potential, counted from the element at 0 K, of −2.72 eV for Zr, in equilibrium with solid Zr₇N₈ from OQMD. The heat would be 3.51 eV on N, in the growth that favours each. So those differences needn't be site preferences. The Ru prefers the site of Zr to that of N by 3.48 eV where the host is grown poorest in Zr, and the site of N to that of Zr by 1.08 eV where it is poorest in N. At saturation the heat on Zr is 2.43 eV, with chemical potentials, counted from the elements at 0 K, of −0.12 eV for Ru and −2.72 eV for Zr, in equilibrium with solid Zr₇N₈ from OQMD and solid Zr₂RuN₂ from our own calculations. That heat depends on how stable solid Zr₇N₈ and solid Zr₂RuN₂ really are, for which only a predicted structure was used. The higher the heat at saturation, the less dissolves.", "With the Ru on Zr, relaxing moves the nearest atoms: 6 N by 0.02 Å inwards. The Ru stays on the site, and as nearest neighbours has 6 N at 2.28 Å. By the cell's stress and the host's bulk modulus, each atom of Ru would shrink the crystal by 3.7 Å³, or 31% of a mean atom's volume. For the fixed cell's strain, 0.01 eV has been taken off its energy there. The Ru has next to no moment.", "On N the Ru would change the volume by +15.5 Å³, and has 6 Zr at 2.44 Å.", "Its binding energy with a vacancy of Zr at 3.24 Å is −0.05 eV, so they repel. There the Ru, which is on Zr, moves 0.07 Å towards the empty site. With other neighbours it is 1.42 eV for N at 2.29 Å. Each is counted from the solute and the vacancy in cells of their own, with every cell corrected for its strain. A lone vacancy takes −0.16 eV on Zr and 2.48 eV on N, in the growth for which the heat of solution is given. With a cost under zero, by these energies the host would lose many such atoms in that growth, and a vacancy is rare only by comparison. The vacancies' order may differ at other chemical potentials. No other form of a vacancy was sought, such as one in which another element's atom has moved in or two neighbours have bonded, and that can be much cheaper. A kind that takes over 0.3 eV more than the cheapest is rare, and its binding doesn't count.", "No site between the atoms was calculated. Each cell without a vacancy was relaxed again after the Ru had been pushed 0.3 Å off its place, so that no symmetry could hold it. That gained no more than 0.02 eV. The cells with a vacancy kept their starting symmetry. A lower form may still have been missed. Zero-point motion and the entropy of vibrations are left out.", "The remaining notes are on the crystal's structure and ground state.", "The crystal lies 16 meV per atom above another structure of this formula, one from our own calculations in space group P6_3/mmc."]}, "run_times": {"this_property": ["Choice of a supercell: 4 s on 16 vCPUs (AMD EPYC).", "r²SCAN single point, 5 runs: from 5 s (2 atoms, 18×18×18 k-mesh) to 5.8 min (53 atoms, 3×3×3 k-mesh, spin-polarised) on 4 vCPUs, summing to 11 min.", "r²SCAN single point, 12 runs: from 12 s (53 atoms, 3×3×3 k-mesh, spin-polarised) to 95 s (53 atoms, 6×6×6 k-mesh) on 16 vCPUs, summing to 5.8 min.", "r²SCAN relaxation in a fixed cell, 14 runs (3×3×3 k-mesh): from 7 s (54 atoms, 4 steps) to 1.8 min (54 atoms, 5 steps) on 16 vCPUs, summing to 5.8 min.", "Together these used 3.8 vCPU-hours.", "Its runs, timed or not, include those on the perfect crystal, but not any shared ones behind its elements' energies and its competing phases."]}}